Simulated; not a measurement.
{"formula": "C16H17ClO6", "space_group": "C2", "property": "orbital make-up of the electronic states", "method": {"name": "r²SCAN+rVV10, with Löwdin's projections of the states", "program": "our DFT code", "known_error": "In our tests on 61 crystals, our DFT code and VASP agreed within 0.05 eV on a centre and 1 point on a share nine times in ten, but another choice of orbitals often changes a share by 10 to 60% of itself, and typically moves a centre by 0.1 eV, or by 0.3 for an early metal's d and 0.7 for a metal's p."}, "notes": ["Our DFT code projects the states on free atoms' orbitals, made orthogonal by Löwdin's method, and our own script averages over energy, so counts and shares are approximate.", "A shell's centre is the mean energy of the middle 80% of its filled states, over all its element's atoms, and its marks are the means around their 10% and 90% points. Its count includes its share of the bonds, so a formally empty shell has one too.", "What a shell has below the lowest energy that is counted, as in the 2s bands of N, O and F, is left out, so its count can be short.", "Energies are from the valence-band top, and states are counted down to −12 eV. A shell may have gaps between its marks, so its centre is a mean and needn't be a level. Weight in a distant band can pull a mark far out, and the centre too.", "The shares of the highest filled and the lowest empty state are means over any states that are degenerate with them. Those within 0.3 eV can differ, since a flatter band nearby can outweigh that state.", "The rest of the states lies in shells that aren't named, such as most elements' outer s, or in no orbital, as between the atoms.", "The remaining notes are on the crystal's structure and ground state.", "In a crystal of molecules, the gap in r²SCAN+rVV10 was typically 35 to 45% narrower than by G₀W₀ in our tests."], "structure": {"cell": {"a": 24.574, "b": 5.227, "c": 13.004, "beta": 116.92}, "sites": [["C", "4c", 0.0128, 0, 0.2172], ["C", "4c", 0.0445, 0.1509, 0.3288], ["C", "4c", 0.0701, 0.1157, 0.9613], ["C", "4c", 0.0555, 0.832, 0.1955], ["C", "4c", 0.0968, 0.3226, 0.049], ["C", "4c", 0.0827, 0.9635, 0.4258], ["C", "4c", 0.1082, 0.0907, 0.544], ["C", "4c", 0.1093, 0.7579, 0.2788], ["C", "4c", 0.1265, 0.7644, 0.6842], ["C", "4c", 0.1324, 0.8419, 0.4006], ["C", "4c", 0.1518, 0.3929, 0.8146], ["C", "4c", 0.1707, 0.5688, 0.7563], ["C", "4c", 0.1915, 0.2027, 0.8813], ["C", "4c", 0.2291, 0.5514, 0.7638], ["C", "4c", 0.2315, 0.8607, 0.1695], ["C", "4c", 0.25, 0.1878, 0.8898], ["H", "4c", -0.0138, 0.445, 0.624], ["H", "4c", 0.0239, 0.8857, 0.7805], ["H", "4c", 0.0048, 0.8182, 0.4079], ["H", "4c", 0.0402, 0.7646, 0.1078], ["H", "4c", 0.0687, 0.343, 0.0939], ["H", "4c", 0.0712, 0.1433, 0.5643], ["H", "4c", 0.0751, 0.2926, 0.3201], ["H", "4c", 0.0961, 0.5051, 1.0077], ["H", "4c", 0.1056, 0.4057, 0.8045], ["H", "4c", 0.1359, 0.2577, 0.5497], ["H", "4c", 0.1431, 0.271, 0.1106], ["H", "4c", 0.139, 0.6319, 0.2605], ["H", "4c", 0.154, 0.6853, 0.461], ["H", "4c", 0.177, 0.0644, 0.926], ["H", "4c", 0.1858, 0.8487, 0.1618], ["H", "4c", 0.219, 0.5402, 0.0573], ["H", "4c", 0.2432, 0.6868, 0.7175], ["O", "4c", -0.0003, 0.2713, 0.3513], ["O", "4c", 0.0154, 0.1843, 0.8755], ["O", "4c", 0.0457, 0.7534, 0.4267], ["O", "4c", 0.0757, 0.788, 0.6772], ["O", "4c", 0.0933, 0.9091, 0.9648], ["O", "4c", 0.1487, 0.9115, 0.6274], ["Cl", "4c", 0.1949, 0.0692, 0.4329]], "relaxed_in": "r²SCAN+rVV10", "starting_structure": "a measured one from the Crystallography Open Database"}, "values": {"filled_shells": {"C 2p": {"electrons_per_atom": 2.7, "centre_eV": -4.38, "lower_mark_eV": -8.6, "upper_mark_eV": -0.5}, "H 1s": {"electrons_per_atom": 0.6, "centre_eV": -4.94, "lower_mark_eV": -8.8, "upper_mark_eV": -2.0}, "O 2p": {"electrons_per_atom": 4.5, "centre_eV": -3.37, "lower_mark_eV": -7.7, "upper_mark_eV": -0.5}, "Cl 3p": {"electrons_per_atom": 5.1, "centre_eV": -2.08, "lower_mark_eV": -5.1, "upper_mark_eV": -0.8}}, "shares_within_0.3_eV_of_the_valence_band_top_percent": {"C 2p": 66, "O 2p": 29, "Cl 3p": 2, "H 1s": 2, "the rest": 1}, "shares_within_0.3_eV_of_the_conduction_band_bottom_percent": {"C 2p": 78, "O 2p": 17, "H 1s": 1, "the rest": 4}, "shares_of_the_highest_filled_state_percent": {"O 2p": 64, "C 2p": 30, "H 1s": 3, "the rest": 3}, "shares_of_the_lowest_empty_state_percent": {"C 2p": 78, "O 2p": 16, "H 1s": 1, "the rest": 4}}, "ground_state": {"method": "r²SCAN+rVV10", "program": "our DFT code", "energy_above_hull_meV_per_atom": 221, "magnetic_order": "none"}, "notes_on_the_results": {"notes": ["The remaining notes are on the crystal's structure and ground state.", "Its volume ends 7% smaller than in the measured structure from which it began. The calculation leaves out thermal and zero-point expansion."]}, "run_times": {"this_property": ["Our DFT code, r²SCAN+rVV10 single point with density of states (80 atoms, 75 k-points, 605-point k-mesh for the density of states): 17 min on 16 vCPUs (Intel Xeon)."]}}